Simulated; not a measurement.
{"formula": "YCuTeS", "space_group": "P2_1/c", "property": "point defect", "of": {"defect": "F on S's site"}, "method": {"name": "r²SCAN supercell at one k-point, searched from several starting structures in PBEsol, corrected for its size, and set against HSE06's band edges", "program": "VASP 6.6.1, with our DFT code for the band edges and the permittivity, and pydefect 0.10.1 for the correction"}, "notes": ["Charges from +1 to −1 were calculated, in a supercell of 48 atoms whose images lie 9.7 Å apart. There, at one mean-value k-point, away from Γ, VASP relaxed twelve defect structures with PBEsol, and then, with r²SCAN, the best at each charge that the defect held. A relaxation stops, often at its first step in the second functional, once it is predicted to gain under 4 meV more in the first or 8 meV in the second, and that gain is counted. One that runs out of steps may have up to 50 meV left. The size correction (after Kumagai and Oba) uses a static permittivity of 20 to 37 by axis.", "F₂ is taken as no richer than at 1000 K and 1 bar, and all else is at 0 K.", "Only the nearest neighbours are listed, so longer bonds may be left out.", "The remaining notes are on the crystal's structure and ground state.", "r²SCAN puts Cu's and Ag's filled d levels too high, so such a compound's gap is typically 0.6 to 1.1 eV too narrow, and can close.", "With spin–orbit coupling a gap in r²SCAN is usually too narrow, so it needn't be nearer the real one than the gap without."], "caution": "Some of these results are doubtful; see the notes after them.", "structure": {"cell": {"a": 6.309, "b": 7.42, "c": 7.441, "beta": 92.73}, "sites": [["Y", "4e", 0.1377, 0.0227, 0.2699], ["Cu", "4e", 0.4229, 0.6543, 0.4637], ["Te", "4e", 0.3791, 0.1115, 0.7242], ["S", "4e", 0.0774, 0.7322, 0.4993]], "relaxed_in": "r²SCAN", "starting_structure": "a guess, made by putting other elements into another crystal's structure, and relaxing or resizing it with learned potentials"}, "values": {"host_band_gap_eV": 1.13, "stable_charges": [1, 0], "transition_levels": [{"charges": "+1/0", "above_valence_band_eV": 1.12, "below_conduction_band_eV": 0.01, "kind": "shallow donor"}], "formation_energy_with_fermi_level_at_valence_band_top_eV": {"+1": 1.06, "0": 2.19, "-1": 3.73}, "formation_energy_with_fermi_level_in_mid_gap_eV": 1.63, "growth_for_these_energies": {"favours_the_defect": "most", "chemical_potentials_from_elements_at_0_K_eV": {"F": -4.73, "S": -1.41}, "in_equilibrium_with": ["the phases into which the crystal would decompose, in its place", "elemental Cu", "solid Cu₇Te₄ from OQMD", "solid Y₂TeS₂ from the Materials Project", "solid Y₂Te₃ from the Materials Project", "solid YSF from the Materials Project"]}}, "ground_state": {"method": "r²SCAN", "program": "our DFT code", "energy_above_hull_meV_per_atom": 35, "magnetic_order": "none"}, "notes_on_the_results": {"notes": ["Aligned by the mean electrostatic potential, HSE06's valence-band top lies 0.40 eV below r²SCAN's, and its conduction-band bottom 0.02 eV above r²SCAN's, whose gap is 0.71 eV with the supercell's settings. These values leave out spin–orbit coupling, which narrows the ground state's gap by 0.10 eV. Unless it is said below, a deep level stays put while those edges move, so its depth changes by that edge's shift.", "The level (+1/0) is shallow: no deeper state of its electron was found by a search that began in PBEsol, and a hydrogen-like model with a calculated band mass of 0.45 free-electron masses binds it by under 0.01 eV. No negative state was found to be stable in the gap (though the crossing (+1/−1) lies only 0.20 eV inside the conduction band).", "At a charge of +1, it has 2 Y at 2.25 to 2.27 Å, where S had 1 Cu at 2.28 Å and 4 Y at 2.78 to 2.88 Å (of which 2 Y are now 3.57 to 3.62 Å away and 1 Cu is now 3.10 Å away), and lies 0.8 Å off the site.", "At a charge of −1 it or the atoms near it can rearrange, but the best such structure that was found misses being stable by 0.41 eV where it comes nearest: it has 2 Y at 2.13 to 2.22 Å, where S had 1 Cu at 2.28 Å and 4 Y at 2.78 to 2.88 Å (of which 2 Y are now 3.37 to 3.70 Å away and 1 Cu is now 2.84 Å away), and lies 1.3 Å off the site.", "These energies put the crystal 35 meV per atom above its competing phases of other formulas, so it is taken as level with them, which narrows the chemical potentials' range or fixes them.", "At a charge of −1 the extra electrons spread widely from each of the search's usual starting structures that settled in PBEsol, whose conduction band lies too low. So four distorted starting structures were relaxed again at a k-point where that band lies 0.26 eV higher. The lowest structure that kept those electrons localised was relaxed in r²SCAN at the usual k-point, and kept them there too."], "on_the_method": {"known_error": "Twenty donors' levels were 0.15 eV from measured ones on average, but the seven deeper than 0.1 eV were 0.4 off and the worst 1.4; formation energies were 0.5 eV off for Schottky and Frenkel pairs, nearly all in halides, and a like calculation of neutral oxygen vacancies was 0.8 eV off."}}, "run_times": {"this_property": ["Our DFT code, r²SCAN single point (16 atoms, 36 k-points): 15 s on 4 vCPUs (Intel Xeon).", "Our DFT code, HSE06 single point with band energies (16 atoms, 54 k-points, bands at 1 k-point): 4.4 min on 16 vCPUs (AMD EPYC).", "Our DFT code, HSE06 single point (16 atoms, 54 k-points): 3.6 min on 16 vCPUs (AMD EPYC).", "Our DFT code, r²SCAN single point with band energies (16 atoms, 54 k-points, bands at 4 k-points): 19 s on 4 vCPUs (Intel Xeon).", "Our DFT code, r²SCAN DFPT Γ-point phonons, permittivity and Born charges with their ground state (16 atoms, 108 k-points, 441-point k-mesh for the density and further k-points of its own for the field's response): 6.4 min on 16 vCPUs (AMD EPYC).", "pydefect, finite-size charge corrections, 11 runs: 2 to 4 s each on 4 vCPUs, summing to 27 s.", "Its runs, timed or not, include those on the perfect crystal, and any on an element, but not those behind its hull of competing phases."]}}